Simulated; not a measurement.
{"series": "Responses to fields and strains: Wurtzites with 1 Si on cation sites and 1 C on anion sites, in a cell of 48 formula units, stress-free", "what_changes": "the host", "about": "These values are gathered from the members' own records, and the series may have further members that aren't given here. A pair of members is compared in the methods that have both. The methods disagree on it if two put it in opposite orders, each by more than any stated margin, and it's otherwise too close to tell if one is within that margin. Signs are counted likewise. A percentage is null where the mean size is within the margin. Agreement between methods doesn't show that they're right.", "quantities": [{"quantity": "the wurtzite phase's static permittivity along c", "methods_and_checks": ["DFT, for one domain at 0 K, from structures that the learned potential PET-MAD proposed. Each functional has its own relaxations. Against measurements, the static permittivity of stress-free cells in r²SCAN+rVV10 had errors of −35 to +15% (9 values) in AlN and its alloys."], "members": [{"member": "AlN", "r²SCAN+rVV10": 9.27, "r²SCAN": 9.29, "PBEsol": 9.93, "LDA": 9.66, "HSE06": 9.26}, {"member": "Al0.75Sc0.25N", "r²SCAN+rVV10": 12.24, "r²SCAN": 12.24, "PBEsol": 13.09, "LDA": 12.88, "HSE06": 12.13}, {"member": "Al0.67Sc0.33N", "r²SCAN+rVV10": 13.39, "r²SCAN": 13.36, "PBEsol": 14.42, "LDA": 14.26, "HSE06": 13.23}], "agreement": {"margin": 0.05, "all methods": {"on_each_member's_sign": {"agree": 3, "disagree": 0}, "on_each_pair's_order": {"agree": 3, "disagree": 0}}, "r²SCAN against r²SCAN+rVV10": {"on_each_member's_sign": {"agree": 3, "disagree": 0}, "on_each_pair's_order": {"agree": 3, "disagree": 0}, "mean_difference": -0.00333, "mean_absolute_difference_as_percent_of_the_mean_size": 0.1, "mean_absolute_difference_in_changes_between_members_as_percent_of_their_mean_size": 1.2}, "PBEsol against r²SCAN+rVV10": {"on_each_member's_sign": {"agree": 3, "disagree": 0}, "on_each_pair's_order": {"agree": 3, "disagree": 0}, "mean_difference": 0.847, "mean_absolute_difference_as_percent_of_the_mean_size": 7.3, "mean_absolute_difference_in_changes_between_members_as_percent_of_their_mean_size": 9.0}, "LDA against r²SCAN+rVV10": {"on_each_member's_sign": {"agree": 3, "disagree": 0}, "on_each_pair's_order": {"agree": 3, "disagree": 0}, "mean_difference": 0.633, "mean_absolute_difference_as_percent_of_the_mean_size": 5.4, "mean_absolute_difference_in_changes_between_members_as_percent_of_their_mean_size": 11.7}, "HSE06 against r²SCAN+rVV10": {"on_each_member's_sign": {"agree": 3, "disagree": 0}, "on_each_pair's_order": {"agree": 3, "disagree": 0}, "mean_difference": -0.0933, "mean_absolute_difference_as_percent_of_the_mean_size": 0.8, "mean_absolute_difference_in_changes_between_members_as_percent_of_their_mean_size": 3.6}}}, {"quantity": "the wurtzite phase's e33, in C/m²", "methods_and_checks": ["DFT, for one domain at 0 K, from structures that the learned potential PET-MAD proposed. Each functional has its own relaxations. Against measurements, the constants e of stress-free cells in r²SCAN+rVV10 had errors of −13 to +24% (14 values) in AlN and its alloys."], "members": [{"member": "AlN", "r²SCAN+rVV10": 1.51, "r²SCAN": 1.46, "PBEsol": 1.59, "LDA": 1.65, "HSE06": 1.53}, {"member": "Al0.75Sc0.25N", "r²SCAN+rVV10": 2.32, "r²SCAN": 2.23, "PBEsol": 2.44, "LDA": 2.57, "HSE06": 2.34}, {"member": "Al0.67Sc0.33N", "r²SCAN+rVV10": 2.55, "r²SCAN": 2.45, "PBEsol": 2.72, "LDA": 2.89, "HSE06": 2.56}], "agreement": {"margin": 0.015, "all methods": {"on_each_member's_sign": {"agree": 3, "disagree": 0}, "on_each_pair's_order": {"agree": 3, "disagree": 0}}, "r²SCAN against r²SCAN+rVV10": {"on_each_member's_sign": {"agree": 3, "disagree": 0}, "on_each_pair's_order": {"agree": 3, "disagree": 0}, "mean_difference": -0.08, "mean_absolute_difference_as_percent_of_the_mean_size": 3.8, "mean_absolute_difference_in_changes_between_members_as_percent_of_their_mean_size": 4.8}, "PBEsol against r²SCAN+rVV10": {"on_each_member's_sign": {"agree": 3, "disagree": 0}, "on_each_pair's_order": {"agree": 3, "disagree": 0}, "mean_difference": 0.123, "mean_absolute_difference_as_percent_of_the_mean_size": 5.8, "mean_absolute_difference_in_changes_between_members_as_percent_of_their_mean_size": 8.7}, "LDA against r²SCAN+rVV10": {"on_each_member's_sign": {"agree": 3, "disagree": 0}, "on_each_pair's_order": {"agree": 3, "disagree": 0}, "mean_difference": 0.243, "mean_absolute_difference_as_percent_of_the_mean_size": 11.4, "mean_absolute_difference_in_changes_between_members_as_percent_of_their_mean_size": 19.2}, "HSE06 against r²SCAN+rVV10": {"on_each_member's_sign": {"agree": 3, "disagree": 0}, "on_each_pair's_order": {"agree": 3, "disagree": 0}, "mean_difference": 0.0167, "mean_absolute_difference_as_percent_of_the_mean_size": 0.8, "mean_absolute_difference_in_changes_between_members_as_percent_of_their_mean_size": 1.0}}}, {"quantity": "the wurtzite phase's d33 with its plane clamped, in pm/V", "methods_and_checks": ["DFT, for one domain at 0 K, from structures that the learned potential PET-MAD proposed. Each functional has its own relaxations. Against measurements, the constants d of stress-free cells in r²SCAN+rVV10 had errors of −22 to +28% (9 values) in AlN and its alloys."], "members": [{"member": "AlN", "r²SCAN+rVV10": 3.92, "r²SCAN": 3.8, "PBEsol": 4.48, "LDA": 4.44, "HSE06": 4.02}, {"member": "Al0.75Sc0.25N", "r²SCAN+rVV10": 9.45, "r²SCAN": 9.02, "PBEsol": 11.04, "LDA": 11.35, "HSE06": 9.61}, {"member": "Al0.67Sc0.33N", "r²SCAN+rVV10": 12.14, "r²SCAN": 11.43, "PBEsol": 14.63, "LDA": 15.34, "HSE06": 12.27}], "agreement": {"margin": 0.05, "all methods": {"on_each_member's_sign": {"agree": 3, "disagree": 0}, "on_each_pair's_order": {"agree": 3, "disagree": 0}}, "r²SCAN against r²SCAN+rVV10": {"on_each_member's_sign": {"agree": 3, "disagree": 0}, "on_each_pair's_order": {"agree": 3, "disagree": 0}, "mean_difference": -0.42, "mean_absolute_difference_as_percent_of_the_mean_size": 4.9, "mean_absolute_difference_in_changes_between_members_as_percent_of_their_mean_size": 7.2}, "PBEsol against r²SCAN+rVV10": {"on_each_member's_sign": {"agree": 3, "disagree": 0}, "on_each_pair's_order": {"agree": 3, "disagree": 0}, "mean_difference": 1.55, "mean_absolute_difference_as_percent_of_the_mean_size": 18.2, "mean_absolute_difference_in_changes_between_members_as_percent_of_their_mean_size": 23.5}, "LDA against r²SCAN+rVV10": {"on_each_member's_sign": {"agree": 3, "disagree": 0}, "on_each_pair's_order": {"agree": 3, "disagree": 0}, "mean_difference": 1.87, "mean_absolute_difference_as_percent_of_the_mean_size": 22.0, "mean_absolute_difference_in_changes_between_members_as_percent_of_their_mean_size": 32.6}, "HSE06 against r²SCAN+rVV10": {"on_each_member's_sign": {"agree": 3, "disagree": 0}, "on_each_pair's_order": {"agree": 3, "disagree": 0}, "mean_difference": 0.13, "mean_absolute_difference_as_percent_of_the_mean_size": 1.5, "mean_absolute_difference_in_changes_between_members_as_percent_of_their_mean_size": 0.7}}}, {"quantity": "the wurtzite phase's thickness coupling kt², in %", "methods_and_checks": ["DFT, for one domain at 0 K, from structures that the learned potential PET-MAD proposed. Each functional has its own relaxations. Against measurements, the coupling of stress-free cells in r²SCAN+rVV10 had errors of −4 to +94% (7 values) in AlN and its alloys."], "members": [{"member": "AlN", "r²SCAN+rVV10": 6.7, "r²SCAN": 6.3, "PBEsol": 7.5, "LDA": 7.9, "HSE06": 7.0}, {"member": "Al0.75Sc0.25N", "r²SCAN+rVV10": 16.8, "r²SCAN": 15.7, "PBEsol": 18.9, "LDA": 20.4, "HSE06": 17.3}, {"member": "Al0.67Sc0.33N", "r²SCAN+rVV10": 20.7, "r²SCAN": 19.1, "PBEsol": 23.8, "LDA": 26.0, "HSE06": 21.2}], "agreement": {"margin": 0.15, "all methods": {"on_each_member's_sign": {"agree": 3, "disagree": 0}, "on_each_pair's_order": {"agree": 3, "disagree": 0}}, "r²SCAN against r²SCAN+rVV10": {"on_each_member's_sign": {"agree": 3, "disagree": 0}, "on_each_pair's_order": {"agree": 3, "disagree": 0}, "mean_difference": -1.03, "mean_absolute_difference_as_percent_of_the_mean_size": 7.0, "mean_absolute_difference_in_changes_between_members_as_percent_of_their_mean_size": 8.6}, "PBEsol against r²SCAN+rVV10": {"on_each_member's_sign": {"agree": 3, "disagree": 0}, "on_each_pair's_order": {"agree": 3, "disagree": 0}, "mean_difference": 2.0, "mean_absolute_difference_as_percent_of_the_mean_size": 13.6, "mean_absolute_difference_in_changes_between_members_as_percent_of_their_mean_size": 16.4}, "LDA against r²SCAN+rVV10": {"on_each_member's_sign": {"agree": 3, "disagree": 0}, "on_each_pair's_order": {"agree": 3, "disagree": 0}, "mean_difference": 3.37, "mean_absolute_difference_as_percent_of_the_mean_size": 22.9, "mean_absolute_difference_in_changes_between_members_as_percent_of_their_mean_size": 29.3}, "HSE06 against r²SCAN+rVV10": {"on_each_member's_sign": {"agree": 3, "disagree": 0}, "on_each_pair's_order": {"agree": 3, "disagree": 0}, "mean_difference": 0.433, "mean_absolute_difference_as_percent_of_the_mean_size": 2.9, "mean_absolute_difference_in_changes_between_members_as_percent_of_their_mean_size": 1.4}}}, {"quantity": "the wurtzite phase's C33, in GPa", "methods_and_checks": ["DFT, for one domain at 0 K, from structures that the learned potential PET-MAD proposed. Each functional has its own relaxations. Against measurements, the stiffness of stress-free cells in r²SCAN+rVV10 had errors of −16 to +14% (19 values) in AlN and its alloys."], "members": [{"member": "AlN", "r²SCAN+rVV10": 385.0, "r²SCAN": 384.0, "PBEsol": 354.0, "LDA": 371.0, "HSE06": 381.0}, {"member": "Al0.75Sc0.25N", "r²SCAN+rVV10": 245.0, "r²SCAN": 248.0, "PBEsol": 221.0, "LDA": 226.0, "HSE06": 243.0}, {"member": "Al0.67Sc0.33N", "r²SCAN+rVV10": 211.0, "r²SCAN": 214.0, "PBEsol": 186.0, "LDA": 189.0, "HSE06": 209.0}], "agreement": {"margin": 1.5, "all methods": {"on_each_member's_sign": {"agree": 3, "disagree": 0}, "on_each_pair's_order": {"agree": 3, "disagree": 0}}, "r²SCAN against r²SCAN+rVV10": {"on_each_member's_sign": {"agree": 3, "disagree": 0}, "on_each_pair's_order": {"agree": 3, "disagree": 0}, "mean_difference": 1.67, "mean_absolute_difference_as_percent_of_the_mean_size": 0.8, "mean_absolute_difference_in_changes_between_members_as_percent_of_their_mean_size": 2.3}, "PBEsol against r²SCAN+rVV10": {"on_each_member's_sign": {"agree": 3, "disagree": 0}, "on_each_pair's_order": {"agree": 3, "disagree": 0}, "mean_difference": -26.7, "mean_absolute_difference_as_percent_of_the_mean_size": 9.5, "mean_absolute_difference_in_changes_between_members_as_percent_of_their_mean_size": 4.0}, "LDA against r²SCAN+rVV10": {"on_each_member's_sign": {"agree": 3, "disagree": 0}, "on_each_pair's_order": {"agree": 3, "disagree": 0}, "mean_difference": -18.3, "mean_absolute_difference_as_percent_of_the_mean_size": 6.5, "mean_absolute_difference_in_changes_between_members_as_percent_of_their_mean_size": 4.6}, "HSE06 against r²SCAN+rVV10": {"on_each_member's_sign": {"agree": 3, "disagree": 0}, "on_each_pair's_order": {"agree": 3, "disagree": 0}, "mean_difference": -2.67, "mean_absolute_difference_as_percent_of_the_mean_size": 1.0, "mean_absolute_difference_in_changes_between_members_as_percent_of_their_mean_size": 1.1}}}]}